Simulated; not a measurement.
{"formula": "Fr5ReO6", "space_group": "C2/m", "property": "refractive index and optical absorption", "method": {"name": "r²SCAN by independent particles, moved to HSE06's gap, without excitons, local fields, phonons or spin–orbit coupling", "program": "dft", "known_error": "In our tests on 54 crystals with direct gaps over 1.2 eV, it missed the refractive index measured below the gap by 3% on average, while Abbe numbers were about a quarter too high, and absorption near the edge was often only half the measured."}, "notes": ["If p, d or f levels of Re form a band edge, spin–orbit coupling mixes them, which can brighten a weak or forbidden transition, though not one that parity forbids, and can shrink the spread between polarisations.", "The onsets share the error of HSE06's gap. In our tests on 25 oxides of early transition metals to which it gave 2 to 4 eV, HSE06 missed the measured gap, mostly an edge of absorption, by 0.4 eV on average, and was usually too wide.", "The remaining notes are on the crystal's structure and ground state.", "Nearly all the compounds of Fr from which the hull is built are copies of like elements' compounds, so a missing competing phase is likelier than usual.", "The gap in r²SCAN is typically 20 to 30% too narrow, by our tests."], "structure": {"cell": {"a": 7.073, "b": 12.408, "c": 6.81, "beta": 109.32}, "sites": [["Fr", "2a", 0, 0, 0], ["Fr", "4g", 0, 0.3397, 0], ["Fr", "4h", 0, 0.1679, 0.5], ["Re", "2d", 0, 0.5, 0.5], ["O", "4i", 0.3391, 0, 0.6776], ["O", "8j", 0.1659, 0.3923, 0.6689]], "relaxed_in": "r²SCAN", "starting_structure": "a guess, made by putting other elements into another crystal's structure, with its cell estimated from like compounds, by learned potentials and a fit to DFT's volumes"}, "values": {"refractive_index_at_long_wavelengths": 2.07, "electronic_permittivity": 4.27, "refractive_index_at_589_nm": 2.16, "refractive_index_at_589_nm_by_polarisation": {"at 6° from a": 2.13, "along b": 2.15, "nearly perpendicular to the ab plane": 2.19}, "birefringence_at_long_wavelengths": 0.044, "birefringence_at_589_nm": 0.057, "abbe_number": 14, "onset_of_direct_absorption_at_1_per_μm_eV": 3.56, "onset_above_band_gap_eV": 0.47, "onset_of_direct_absorption_at_10_per_μm_eV": 3.83, "direct_absorption_at_589_nm_per_μm": 0, "efficiency_of_an_ideal_solar_cell_0.5_μm_thick_by_direct_absorption_percent": 1.1}, "ground_state": {"method": "r²SCAN", "program": "dft", "energy_above_hull_meV_per_atom": 16, "magnetic_order": "none"}, "notes_on_the_results": {"notes": ["Every transition is moved up by 0.77 eV, which makes the least direct gap 3.13 eV, as in HSE06. The band gap in HSE06 is 3.10 eV, and without phonons nothing is absorbed between the two.", "The transition across r²SCAN's least direct gap, at Γ, is forbidden or nearly so: its Kane energy 2|p|²/m is under 0.01 eV. The first transition at that point whose mean Kane energy is 1 eV or more lies 1.12 eV higher.", "Direct absorption that is under 1 per μm, but can still matter in a thick piece, begins at the least direct gap of 3.13 eV.", "Some polarisation reaches 1 per μm at 3.46 eV, and at 3.62 eV all of them do, a spread of 0.16 eV. The first polarisation lies at 38° from c and the last along b, 90° apart.", "Up to 10 eV, the mean ε₂, smoothed by 0.1 eV, has peaks of 8.4 at 4.5 eV, 2.3 at 6.0 eV and 2.3 at 8.2 eV.", "Sunlight (AM1.5G) offers 1.4 mA/cm² above the band gap of 3.10 eV, of which a film 500 nm thick on a mirror, with no reflection at its front, absorbs 0.4. With only the radiative loss of a perfect absorber with that gap, a film's efficiency would be 1.1%."]}, "run_times": {"this_property": ["HSE06 single point with band energies (12 atoms, 36 k-points, bands at 4 k-points): 23 s on 32 vCPUs (Intel Xeon).", "r²SCAN single point with independent-particle optics, 2 runs (12 atoms, 4×4×4 k-mesh): 35 s (1 k-point for the optics, 26 empty bands) and 24 min (58 empty bands, k·p interpolation between the k-points) on 4 vCPUs (Intel Xeon).", "Together these used 1.9 vCPU-hours."]}}